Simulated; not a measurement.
{"formula": "Cu2Al2Te3Se", "space_group": "C2", "property": "point defect", "of": {"defect": "F on Te's site", "site": ["Te", "2a", 0, 0.7421, 0]}, "method": {"name": "r²SCAN+rVV10 supercell at one k-point, searched from several starting structures in PBEsol, corrected for its size, and set against HSE06's band edges", "program": "VASP 6.6.1, with our DFT code for the band edges and the permittivity, and pydefect 0.10.1 for the correction", "known_error": "Twenty donors' levels were 0.15 eV from measured ones on average, but the seven deeper than 0.1 eV were 0.4 off and the worst 1.4; formation energies were 0.5 eV off for Schottky and Frenkel pairs, nearly all in halides, and a like calculation of neutral oxygen vacancies was 0.8 eV off."}, "notes": ["Charges from +1 to −1 were calculated, in a supercell of 48 atoms whose images lie 11.0 Å apart. There, at one mean-value k-point, away from Γ, VASP relaxed twelve defect structures with PBEsol, and then, with r²SCAN+rVV10, the best at each charge that the defect held. A relaxation stops, often at its first step in the second functional, once it is predicted to gain under 4 meV more in the first or 8 meV in the second, and that gain is counted. One that runs out of steps may have up to 50 meV left. The size correction (after Kumagai and Oba) uses a static permittivity of 9.7 to 10.1 by axis. Of two sites it is on the one that is lowest at a charge of +1, by 0.13 eV in PBEsol. Its other charges were started only there, and on another site its levels may differ.", "F₂ is taken as no richer than at 1000 K and 1 bar, and all else is at 0 K.", "Only the nearest neighbours are listed, so longer bonds may be left out.", "The remaining notes are on the crystal's structure and ground state.", "r²SCAN+rVV10 puts Cu's and Ag's filled d levels too high, so such a compound's gap is typically 0.6 to 1.1 eV too narrow, and can close."], "structure": {"cell": {"a": 13.076, "b": 5.901, "c": 5.909, "beta": 116.39}, "sites": [["Cu", "4c", 0.1195, 0, 0.8569], ["Al", "4c", 0.1204, 0.474, 0.3827], ["Te", "2a", 0, 0.7421, 0], ["Te", "4c", 0.2498, 0.7359, 0.7594], ["Se", "2b", 0, 0.236, 0.5]], "relaxed_in": "r²SCAN+rVV10", "starting_structure": "a calculated one from the Open Quantum Materials Database"}, "values": {"host_band_gap_eV": 2.05, "stable_charges": [1, -1], "transition_levels": [{"charges": "+1/-1", "above_valence_band_eV": 1.16, "below_conduction_band_eV": 0.89}], "formation_energy_with_fermi_level_at_valence_band_top_eV": {"+1": 1.67, "0": 3.1, "-1": 3.99}, "formation_energy_with_fermi_level_in_mid_gap_eV": 2.69, "growth_for_these_energies": {"favours_the_defect": "most", "chemical_potentials_from_elements_at_0_K_eV": {"F": -4.84, "Te": -0.24}, "in_equilibrium_with": ["the phases into which the crystal would decompose, in its place", "elemental Cu", "solid CuAlSe₂ from the Materials Project", "solid CuAlTe₂ from the Materials Project", "solid AlF₃ from the Materials Project", "solid CuAl₅Se₈ (structure by analogy)"]}}, "ground_state": {"method": "r²SCAN+rVV10", "program": "our DFT code", "energy_above_hull_meV_per_atom": 13, "magnetic_order": "none"}, "notes_on_the_results": {"notes": ["Aligned by the mean electrostatic potential, HSE06's valence-band top lies 0.53 eV below r²SCAN+rVV10's, and its conduction-band bottom 0.10 eV above r²SCAN+rVV10's, whose gap is 1.42 eV with the supercell's settings. These values leave out spin–orbit coupling, which narrows the ground state's gap by 0.10 eV. Unless it is said below, a deep level stays put while those edges move, so its depth changes by that edge's shift.", "The level (+1/−1) takes more than one electron at once (negative U), and there the charge 0 lies 0.27 eV higher.", "At a charge of +1, it has 2 Al at 1.88 Å, where Te had 2 Cu at 2.58 Å and 2 Al at 2.63 Å (of which 2 Cu are now 4.02 Å away), and lies 1.2 Å off the site. At a charge of −1, it has 2 Al at 1.69 to 2.81 Å, where Te had 2 Cu at 2.58 Å and 2 Al at 2.63 Å (of which 2 Cu are now 3.26 Å away), and lies 1.2 Å off the site, and one Cu atom has moved 1.2 Å off its site.", "These energies put the crystal 13 meV per atom above its competing phases of other formulas, which is within the functional's error, so it is taken as level with them, which narrows the chemical potentials' range or fixes them.", "The following capture's numbers are only for information, and aren't settled, since its level may in truth be shallow. At a charge of 0 the defect can capture an electron from the conduction-band bottom, which frees 1.16 eV. The atoms then move, by 12.9 amu^½ Å in mass-weighted distance, and give 1.17 eV to phonons, which is more than that, so it gives off no light. By the forces that set off that motion, the phonons' mean energy is 16 meV, and so the Huang–Rhys factor is 71. The two states' parabolas cross 0.00 eV up, which is the classical barrier to capture without light. Any error in HSE06's gap passes into these energies. This capture is at the level (0/−1), 0.89 eV above the valence-band top and 1.16 eV below the conduction-band bottom. That isn't among the levels above, since the state at a charge of 0 misses being stable by 0.27 eV where it comes nearest. In that state, with one unpaired electron and 54% of the atoms' spin on one Al and one Te, it has 2 Al at 1.79 to 1.98 Å, where Te had 2 Cu at 2.58 Å and 2 Al at 2.63 Å (of which 2 Cu are now 3.82 to 3.90 Å away), and lies 1.2 Å off the site."]}, "run_times": {"this_property": ["Our DFT code, r²SCAN single point, 2 runs (8 atoms): 12 s (48 k-points) and 21 s (200 k-points) on 4 vCPUs (AMD EPYC).", "Our DFT code, r²SCAN single point with band energies, 3 runs (8 atoms): from 11 s (48 k-points, bands at 20 k-points) to 24 s (48 k-points, bands at 106 k-points) on 4 vCPUs (AMD EPYC), summing to 57 s.", "Our DFT code, HSE06 single point with band energies (8 atoms, 75 k-points, bands at 3 k-points): 2.0 min on 16 vCPUs (AMD EPYC).", "Our DFT code, r²SCAN DFPT Γ-point phonons, permittivity and Born charges with their ground state (8 atoms, 128 k-points, further k-points of its own for the field's response): 1.7 min on 16 vCPUs (AMD EPYC).", "pydefect, finite-size charge corrections, 16 runs: 2 to 3 s each on 4 vCPUs (AMD EPYC), summing to 47 s.", "Its runs, timed or not, include those on the perfect crystal, and any on an element, but not those behind its hull of competing phases."]}}